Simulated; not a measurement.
{"formula": "KCu4(PO4)3", "space_group": "P-1", "property": "orbital make-up of the electronic states", "method": {"name": "r²SCAN+U (U = 3 eV on Cu), with Löwdin's projections of the states", "program": "our DFT code", "known_error": "In our tests on eleven compounds of Cr to Ni, VASP's U, which acts on other orbitals than our DFT code's, gave the d states 1 to 9 points more of the valence edge, in one made the lowest empty state another band's, and moved the d states' centre up by up to 0.4 eV and the anion's p down by up to 0.6 in the five where those were compared, while another choice of orbitals often changes a share by 10 to 60% of itself."}, "notes": ["Our DFT code projects the states on free atoms' orbitals, made orthogonal by Löwdin's method, and our own script averages over energy, so counts and shares are approximate.", "A shell's centre is the mean energy of the middle 80% of its filled states, over all its element's atoms, and its marks are the means around their 10% and 90% points. Its count includes its share of the bonds, so a formally empty shell has one too.", "What a shell has below the lowest energy that is counted, as in the 2s bands of N, O and F, is left out, so its count can be short.", "Energies are from the valence-band top, and states are counted down to −12 eV, or −17 for K 3p. A shell may have gaps between its marks, so its centre is a mean and needn't be a level. Weight in a distant band can pull a mark far out, and the centre too.", "The U lowers the filled states of the shell that it acts on and raises the empty ones, so these figures depend on its size.", "The shares of the highest filled and the lowest empty state are means over any states that are degenerate with them. Those within 0.3 eV can differ, since a flatter band nearby can outweigh that state.", "The rest of the states lies in shells that aren't named, such as most elements' outer s, or in no orbital, as between the atoms. Most metals' empty p shells aren't projected on, so their neighbours' counts and shares take in part of that weight.", "The remaining notes are on the crystal's structure and ground state.", "In our tests on ten oxides and oxychlorides of divalent Cu, the gap in r²SCAN with a U missed measured ones by 0.4 eV on average, and was from 1.0 too narrow to 0.4 too wide.", "r²SCAN+U can choose the wrong magnetic order, or give one to a crystal that really has none."], "caution": "The crystal's structure or ground state is in some doubt; see the notes after the results.", "structure": {"cell": {"a": 7.438, "b": 7.838, "c": 9.47, "alpha": 108.15, "beta": 112.87, "gamma": 92.72}, "sites": [["K", "2i", 0.1944, 0.3665, 0.1741], ["Cu", "2i", 0.1959, 0.8824, 0.2118], ["Cu", "2i", 0.2321, 0.9659, 0.5753], ["Cu", "2i", 0.2309, 0.6006, 0.596], ["Cu", "2i", 0.4744, 0.7077, 0.0522], ["P", "2i", 0.1159, 0.3539, 0.7507], ["P", "2i", 0.2015, 0.9505, 0.888], ["P", "2i", 0.4768, 0.2485, 0.5541], ["O", "2i", 0.0097, 0.6511, 0.1559], ["O", "2i", 0.0162, 0.0383, 0.1564], ["O", "2i", 0.0473, 0.4823, 0.6515], ["O", "2i", 0.0935, 0.1607, 0.6321], ["O", "2i", 0.2291, 0.8519, 0.7289], ["O", "2i", 0.25, 0.8255, 0.9929], ["O", "2i", 0.3186, 0.0711, 0.4472], ["O", "2i", 0.3363, 0.4388, 0.8737], ["O", "2i", 0.3402, 0.1366, 0.9821], ["O", "2i", 0.3661, 0.7545, 0.5174], ["O", "2i", 0.3879, 0.417, 0.5573], ["O", "2i", 0.4177, 0.7554, 0.2694]], "relaxed_in": "r²SCAN+U (U = 3 eV on Cu)", "starting_structure": "a measured one from the Crystallography Open Database"}, "values": {"filled_shells": {"K 3p": {"electrons_per_atom": 6.0, "centre_eV": -11.2, "lower_mark_eV": -11.3, "upper_mark_eV": -11.1}, "Cu 3d": {"electrons_per_atom": 9.2, "centre_eV": -3.31, "lower_mark_eV": -5.6, "upper_mark_eV": -1.3}, "P 3p": {"electrons_per_atom": 1.0, "centre_eV": -5.31, "lower_mark_eV": -7.0, "upper_mark_eV": -2.2}, "O 2p": {"electrons_per_atom": 5.1, "centre_eV": -3.13, "lower_mark_eV": -6.9, "upper_mark_eV": -0.5}}, "shares_within_0.3_eV_of_the_valence_band_top_percent": {"O 2p": 84, "Cu 3d": 14, "the rest": 2}, "shares_within_0.3_eV_of_the_conduction_band_bottom_percent": {"Cu 3d": 71, "O 2p": 22, "P 3p": 1, "the rest": 6}, "shares_of_the_highest_filled_state_percent": {"O 2p": 86, "Cu 3d": 13, "the rest": 2}, "shares_of_the_lowest_empty_state_percent": {"Cu 3d": 74, "O 2p": 19, "P 3p": 1, "the rest": 6}}, "ground_state": {"method": "r²SCAN+U", "program": "our DFT code", "energy_above_hull_meV_per_atom": 0, "magnetic_order": "ferrimagnetic"}, "notes_on_the_results": {"notes": ["The highest energy at which K 3p holds most of the states is −11.12 eV, and the next band begins 1.75 eV above that.", "The remaining notes are on the crystal's structure and ground state.", "Its opposed Cu moments are equal, as in an antiferromagnet, and it counts as ferrimagnetic only because no symmetry relates their sites.", "The electrons with a U may settle in several states, and this is the lowest that a search found in this cell."]}, "run_times": {"this_property": ["Our DFT code, r²SCAN+U single point with density of states (40 atoms, 48 k-points, 504-point k-mesh for the density of states, spin-polarised): 7.5 min on 16 vCPUs (AMD EPYC)."]}}